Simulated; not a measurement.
{"formula": "GdZn", "space_group": "Pm-3m", "property": "optical response and colour of a metal", "method": {"name": "r²SCAN", "program": "dft", "known_error": "In our tests on 21 metals, its reflectance near 633 nm missed the measured one by 4 percentage points in the median, but by 19 to 28 in copper, TiN and AuAl₂, and in an earlier test by 38 in VN."}, "notes": ["The spectrum is that of independent particles, without local fields or spin–orbit coupling. The free electrons' damping isn't calculated, but taken as 0.1 eV. The transitions between bands are smeared by 0.1 eV, and their lifetimes, which would smooth peaks and dips, are left out.", "A reflectance is a flat surface's at normal incidence, and the colour is that of its mirror reflection in daylight. They and ε are means over polarisations. The film is free-standing and has that mean ε, and the sunlight is AM1.5G. The sphere is far smaller than the wavelength, and a value for a range is a mean over photon energy. The dip is the lowest clear local minimum from 390 to 750 nm, and its place is only rough.", "These are the figures of the magnetic order that is given, and can change much with that order. The plasma energy and colour can be far off if the moments are false. r²SCAN misplaces the f levels of Gd, so the transitions from or to them are unreliable.", "The lowest plasmon is taken as the first energy at which ε₁ rises through zero with an ε₂ under 2, or under 5 if that zero is sharp. The strongest peak of energy loss can lie far higher. Over 8 eV ε₁ often grazes zero, so the plasmon can be many eV wide, and another zero could have counted. Its energy hasn't been tested against measurement.", "The remaining notes are on the crystal's structure and ground state.", "r²SCAN can choose the wrong magnetic order in a metal."], "structure": {"cell": {"a": 3.584}, "sites": [["Gd", "1a", 0, 0, 0], ["Zn", "1b", 0.5, 0.5, 0.5]], "relaxed_in": "r²SCAN", "starting_structure": "a measured one from the Crystallography Open Database"}, "values": {"unscreened_plasma_energy_of_free_electrons_eV": 4.4, "lowest_plasmon_eV": 12.87, "interband_onset_eV": null, "reflectance_percent": {"450 nm": 51, "550 nm": 57, "633 nm": 53, "650 nm": 53}, "permittivity_at_633_nm": {"ε1": 0.45, "ε2": 20}, "dip_in_reflectance": {"wavelength_nm": 400, "reflectance_percent": 45}, "interband_ε2": {"0.5 eV": 22, "0.75 eV": 28, "1 eV": 28, "1.25 eV": 24, "1.5 eV": 22, "2 eV": 20, "3 eV": 10, "5 eV": 4.8}, "colour_CIELAB": {"L*": 79, "a*": -3, "b*": 5, "C*": 6}, "sunlight_absorbed_by_an_opaque_piece_percent": 44, "daylight_through_a_10_nm_film_percent": 24, "absorption_of_a_small_sphere_in_water_um2_per_um3": {"400 to 700 nm": 19, "700 to 1350 nm": 6.2}, "mean_interband_ε2_from_800_to_2500_nm": 25}, "ground_state": {"method": "r²SCAN", "program": "dft", "energy_above_hull_meV_per_atom": 0, "magnetic_order": "ferromagnetic"}, "notes_on_the_results": {"notes": ["The mean ε₁ first rises through zero at 1.71 eV, but with an ε₂ of 19 that is too damped to count as a plasmon. The lowest zero that is sharp, or has little loss, is the plasmon at 12.87 eV.", "Up to 8 eV, the mean ε₂ of the transitions between bands has local peaks of 29 at 0.8 eV, 10 at 4.2 eV and 6.5 at 6.7 eV. It is already over 1 at 0.3 eV, the lowest energy that is looked at, so no onset is given. A clear window, in which it stays under 1 just above the plasmon, is looked for only where the plasmon lies under 5 eV.", "Between 0.5 and 5 eV, a small sphere of it in water absorbs with its most prominent peak at 3.84 eV, where its cross-section for each volume is 58 μm² per μm³ and ε is −1.7 + 6.6i. By 5 eV that cross-section has risen further, to 105. The sphere's plasmon needs ε₁ near −3.5 and a small ε₂."]}, "run_times": {"this_property": ["r²SCAN single point with independent-particle optics (2 atoms, 6,912 k-points, 26 empty bands, spin-polarised): 3.4 min on 4 vCPUs (AMD EPYC)."]}}